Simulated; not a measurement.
{"property": "capture of carriers at a defect's level", "host": "monoclinic HfO₂", "formula": "HfO2", "space_group": "P2_1/c", "defect": "an interstitial H next to an interstitial N", "symbol": "H_i–N_i", "level": "(0/-1)", "series": ["Capture at the levels of H_i–N_i in monoclinic HfO₂", "Capture at the (0/-1) level of H_i in monoclinic HfO₂, alone and with a neighbouring defect", "Capture at the (0/-1) level of N_i in monoclinic HfO₂, alone and with a neighbouring defect"], "method": "Every value is calculated by DFT, and not measured, in our plane-wave PAW DFT code. Each is under its method's name: the screened hybrid HSE06; DD-r²SCAN, which is r²SCAN with a share of 1/ε∞ = 0.22 of unscreened exact exchange; the middle-range hybrid HISS; or plain r²SCAN, whose gap is too narrow. The cell has 144 sites, on r²SCAN's lattice, with one mean-value k-point and smooth cutoffs centred on 510 eV (HSE06 and HISS) and 540 eV (DD-r²SCAN and r²SCAN). Each charge's start came from a search of many sites, shapes and spins in r²SCAN and HSE06, on an earlier build. HSE06 relaxed those starts. To find two states that a downhill path joins, one charge's structure is then given the other charge and relaxed. Each method relaxed both states at those spins, and followed each along the line through the minima, with closed shells kept unpolarised. Lower electronic states were searched for at both minima's structures, and not at the other points. The points take a looser SCF tolerance than the default, which moved a test's energy by under 0.2 meV. Where the carrier leaves its orbital on the defect, the difference of the two curves is extended as a straight line. Levels have Kumagai and Oba's correction (Phys. Rev. B 89, 195205), and count from that method's own band edges. The ions beyond the cell are added, as a second vibration that a point charge displaces, to the relaxation energies, Huang–Rhys factors, light, barriers and cross-sections. Cross-sections follow Alkauskas, Yan and Van de Walle (Phys. Rev. B 90, 075202), on each method's anharmonic curves. All take HSE06's electron–phonon coupling with the bands within 26 meV of the edge, uncorrected for the cell's charge, and a point charge's Sommerfeld factor at HSE06's harmonic mean mass. That analysis is by our own code. There is no spin–orbit coupling, dispersion term, vibrational entropy or narrowing of the gap by vibrations.", "lab_check": {"result": "This kind missed most of the marks that were set before it was compared with measurements. Only its levels passed. The figures are HSE06's, mostly for Si, Ge and GaN, and no gate oxide or silicon nitride was checked.", "levels": "Passed in HSE06 and DD-r²SCAN, and missed in the other two. 55 of 57 were found, and missed by 0.13 eV on average (10% of the gap), and by up to 0.67. DD-r²SCAN's missed by 0.13, HISS's by 0.18 and r²SCAN's by 0.28. Differences within a host missed by 0.14 eV, which is 90% of their mean size, though those over 0.2 eV had the right sign in 93% of pairs. The only three in oxides (Ga₂O₃ and ZnO) were all about 0.4 eV too shallow (34 to 71% of their depth). HSE06's gaps of GaN and AlN are 8% too narrow, and the other hybrids' 5 to 16% too wide. Oxides' gaps may be further off.", "relaxation_energies": "Missed. 20 were too large by 0.17 eV on average (53% of the measured mean), as an offset and not a factor, and the other hybrids' were larger still. In GaN about 0.07 eV of that comes from how the measured ones are defined. Changes within a host were good to 28%, and those over 0.1 eV had the right sign in 96% of pairs. Ten phonon energies were 37% too low, largely as they leave out the ions beyond the cell.", "light": "Missed. All 16 energies were too low, by 0.45 eV on average (17%; DD-r²SCAN's missed by 12% and HISS's by 11%) and by up to 1.3 in ZnO, though changes over 0.2 eV within a host all had the right sign. Ten widths in GaN were within 11% on average, but their order was unreliable.", "cross_sections": "Missed badly. 30 of 44 got a value. The 16 that release under three times their relaxation energy were off by a median factor of 10, and by up to 10⁵. The other 14 were off by a median factor of about 6,000, and by up to 10¹⁰ or more, nearly all too low, as were all 7 at attractive centres.", "barriers": "Missed. The cross-sections' own had a value for only 11, which missed by 0.02 eV on average, or as much as their size. Of the 16 classical barriers on the curves, 8 were under 0.1 eV, and the rest were 0.12 to 2.3 eV. So a high barrier or a small cross-section here doesn't show that the real capture is slow."}, "known_error": "A random sample, of 69 levels of 25 defects, was repeated in HSE06 in a cell about twice as large, at one k-point. In gaps over 2 eV the levels moved by 0.3% of the gap on average, the relaxation energies by 1.5% of their mean and the barriers by 5% of theirs. In narrower gaps those were 1.3%, 7% and 27%, the last mostly in a few cases. Cross-sections typically moved under twofold, but at worst by over 10⁵ (in Ge). By the later, fuller set of those repeats, about one in nine distances between the minima, and one in seven Huang–Rhys factors, moved by 10% or more. Searching 26 crossings in all coordinates changed their barriers by about 20% of their mean, and lowered 5 by over 0.1 eV. In a small cell, VASP's HSE06 repeated 172 sums of the two relaxation energies to 0.3% of their mean in the wider gaps, and to 0.5% in the narrower. In one more it ended in another electronic state, and was 55% higher. A barrier that rests on an extended curve is rough. Searching 61 defects again, with three times the random moves, found a lower state at 7 of their 183 stable charges (4%).", "definitions": "Q is the mass-weighted distance along the straight line from the higher charge's minimum (x = 0) to the lower's (x = 1). A charge's relaxation energy is its energy at the other's structure above its own minimum. Its phonon energy is from the cell's curvature along Q about that minimum, and its Huang–Rhys factor counts the phonons in its relaxation. A barrier on the curves is the least classical energy at which the two states meet, with the carrier at its band's edge. Tunnelling or a crossing off the line can make a real activation energy far lower, and a repulsive centre's field adds to it. Marcus's is (released − λ)²/4λ, for the mean relaxation energy λ, where the two are within twofold. A capture is inverted if it releases more than the final charge's relaxation energy. Light's energies are vertical ones, between the level and that band's edge. They're given where they lie in the gap and both charges keep the carrier on the defect, and don't show that it glows. A width is at half height, for a Gaussian. It takes one vibration along the line for all those in the cell, and so is narrower than they would give wherever soft and stiff ones both take part. A cross-section is for direct capture by many phonons alone, into one final structure, and is the coefficient over √(3kT/m), with the density-of-states mass. It leaves out capture through excited or hydrogen-like states, other vibrations, Auger capture and light, so a real one can be far larger. The carrier is taken to be in its band, though many oxides trap holes by themselves. A host's atom between the sites, with an empty site beside it, has sometimes just swung aside by about 1 Å, with its bonds whole. A small v is a vacancy.", "notes_with_values_in_HSE06_unless_they_name_another_method": ["In this host HSE06 traps a hole with no defect, about 0.11 eV from its band's edge. So a defect binds one only by as much as its level is deeper than that.", "Some of these results are doubtful; see the notes after them."], "band_gap_eV": {"HSE06": 5.72, "DD-r²SCAN": 6.58, "HISS": 6.58, "r²SCAN": 4.59}, "level_above_valence_band_eV": {"HSE06": 3.87, "DD-r²SCAN": 4.2, "HISS": 4.52, "r²SCAN": 2.89}, "distance_between_the_minima_u½Å": {"HSE06": 3.94, "DD-r²SCAN": 3.98, "HISS": 4.03, "r²SCAN": 3.96}, "longest_move_of_an_atom_Å": {"HSE06": 0.43, "DD-r²SCAN": 0.45, "HISS": 0.48, "r²SCAN": 0.41}, "part_of_each_relaxation_energy_from_ions_beyond_the_cell_eV": 0.28, "states": [{"charge": 0, "net_spin_μB": 0, "structure_in_HSE06": "One N lies 0.99 Å from a 3-fold site of O, with 1 H at 1.01 Å, 1 O at 1.45 Å and 3 Hf at 2.20 to 2.79 Å. One H lies between the sites, with 1 N at 1.01 Å and 2 O at 1.82 to 1.97 Å. Those two atoms are 1.01 Å apart.", "relaxation_energy_eV": {"HSE06": 2.94, "DD-r²SCAN": 3.03, "HISS": 3.36, "r²SCAN": 2.5}, "phonon_energy_meV": {"HSE06": 56, "DD-r²SCAN": 57, "HISS": 61, "r²SCAN": 52}, "Huang_Rhys_factor": {"HSE06": 51.0, "DD-r²SCAN": 52.0, "HISS": 54.0, "r²SCAN": 46.0}}, {"charge": -1, "net_spin_μB": 1, "structure_in_HSE06": "One N lies between the sites, with 1 H at 1.01 Å, 4 O at 2.07 to 2.58 Å and 3 Hf at 2.21 to 2.32 Å. One H lies between the sites, with 1 N at 1.01 Å and 3 O at 1.87 to 2.23 Å. Those two atoms are 1.01 Å apart.", "relaxation_is_a_rough_one_from_an_extended_curve_in": "HSE06, DD-r²SCAN, HISS and r²SCAN", "relaxation_energy_eV": {"HSE06": 3.46, "DD-r²SCAN": 3.72, "HISS": 3.96, "r²SCAN": 3.12}, "phonon_energy_meV": {"HSE06": 39, "DD-r²SCAN": 38, "HISS": 38, "r²SCAN": 37}, "Huang_Rhys_factor": {"HSE06": 86.0, "DD-r²SCAN": 94.0, "HISS": 100.0, "r²SCAN": 81.0}}], "electron_capture": {"reaction": "H_i–N_i(0) + e⁻ → H_i–N_i(-1)", "centre": "neutral", "energy_released_eV": {"HSE06": 1.85, "DD-r²SCAN": 2.38, "HISS": 2.06, "r²SCAN": 1.7}, "barrier_rests_on_an_extended_curve_in": "HSE06, DD-r²SCAN, HISS and r²SCAN", "Marcus's_barrier_eV": {"HSE06": 0.14, "DD-r²SCAN": 0.07, "HISS": 0.18, "r²SCAN": 0.11}, "absorbed_light_that_frees_the_carrier_eV": {"HSE06": 4.79, "DD-r²SCAN": 5.41, "HISS": 5.42, "r²SCAN": 4.19}, "doubts_on_the_cross_section": "The coupling along the line is very weak, as it is where symmetry forbids it, so other vibrations, or a band just past the edge, may carry the capture.", "direct_multiphonon_cross_section_at_300_K_cm²": {"HSE06": 4.1e-22, "DD-r²SCAN": 1.4e-20, "HISS": 1e-22, "r²SCAN": 1.2e-21}, "its_range_among_the_hybrids_in_decades": 2.1, "in_HSE06": {"coupling_eV_per_u½Å": 0.0003, "coupling_taken_at": "H_i–N_i(-1)", "Sommerfeld_factor_at_300_K": 1.0, "coefficient_at_300_K_cm³_per_s": 3.8e-15, "cross_section_cm²": {"150 K": 2.3e-23, "450 K": 2.9e-21}, "its_activation_energy_near_300_K_eV": 0.13}}, "hole_capture": {"reaction": "H_i–N_i(-1) + h⁺ → H_i–N_i(0)", "centre": "attractive", "energy_released_eV": {"HSE06": 3.87, "DD-r²SCAN": 4.2, "HISS": 4.52, "r²SCAN": 2.89}, "barrier_on_the_curves_eV": {"r²SCAN": 0.05}, "Marcus's_barrier_eV": {"HSE06": 0.03, "DD-r²SCAN": 0.05, "HISS": 0.05, "r²SCAN": 0.0}, "emitted_light_eV": {"HSE06": 0.93, "DD-r²SCAN": 1.17, "HISS": 1.16, "r²SCAN": 0.39}, "its_width_at_0_K_eV": {"HSE06": 0.61, "DD-r²SCAN": 0.62, "HISS": 0.65}, "doubts_on_the_cross_section": "The coupling along the line is very weak, as it is where symmetry forbids it, so other vibrations, or a band just past the edge, may carry the capture. In r²SCAN the curves cross close to the minimum at which the coupling was taken, where a coupling that is linear in the move vanishes, so the cross-section may be off tenfold or more, mostly by being too small. An attractive centre often captures much faster through its hydrogen-like states.", "direct_multiphonon_cross_section_at_300_K_cm²": {"HSE06": 6.5e-19, "DD-r²SCAN": 5.7e-20, "HISS": 1.4e-19, "r²SCAN": 1e-17}, "its_range_among_the_hybrids_in_decades": 1.1, "in_HSE06": {"coupling_eV_per_u½Å": 0.0018, "coupling_taken_at": "H_i–N_i(-1)", "Sommerfeld_factor_at_300_K": 15.0, "coefficient_at_300_K_cm³_per_s": 4.3e-12, "cross_section_cm²": {"150 K": 4.3e-19, "450 K": 1.2e-18}, "its_activation_energy_near_300_K_eV": 0.03}}, "agreement_between_methods": {"the_level_lies": {"in the gap's upper half": "HSE06, DD-r²SCAN, HISS and r²SCAN"}, "the_lower_barrier_on_the_curves_is": {"the hole's": "HSE06 and r²SCAN", "the electron's": "DD-r²SCAN", "neither, within 0.05 eV or both too high": "HISS"}, "the_electron's_capture_is": {"not inverted": "HSE06, DD-r²SCAN, HISS and r²SCAN"}, "the_hole's_capture_is": {"inverted": "HSE06, DD-r²SCAN, HISS and r²SCAN"}, "range_of_λ_among_the_hybrids_as_percent_of_its_mean": 13}, "atoms_in_HSE06": {"orbital_that_takes_the_carrier": "By Löwdin's projections at x = 0.5 and one k-point, which can make like atoms differ, it has 44% on N1 (mostly p), 34% on O1 (mostly p) and 8% on Hf6 (mostly d), and 2% on the half of the atoms that is furthest from the defect.", "bonds_and_near_distances_that_change_most_Å_from_0_to_-1": ["N1–O1 1.454 → 2.068", "Hf6–N1 2.788 → 2.318", "Hf3–N1 2.920 → 3.231", "Hf1–H1 2.571 → 2.454", "Hf3–H1 2.526 → 2.642", "Hf1–O8 2.155 → 2.267"], "columns": "atom | place at x = 0, in Å from the defect's middle | move to x = 1, in Å | moments at x = 0 and 1, in μB | Bader charges likewise", "nearest_atoms": ["H1 | 0.27 0.38 0.20 | 0.01 0.05 -0.14 | 0.00 0.02 | 0.38 0.33", "N1 | -0.27 -0.38 -0.20 | 0.09 0.18 -0.38 | 0.00 0.50 | -0.83 -1.17", "O1 | -0.74 -1.15 0.94 | -0.06 -0.15 0.13 | 0.00 0.32 | -0.91 -1.17", "O2 | 1.25 1.40 1.36 | 0.01 -0.01 -0.02 | 0.00 0.00 | -1.42 -1.42", "Hf1 | -2.29 0.28 0.35 | 0.14 -0.07 -0.01 | 0.00 0.00 | 2.74 2.75", "Hf2 | 0.67 -2.38 -0.17 | -0.08 0.08 0.03 | 0.00 0.03 | 2.74 2.74", "O3 | 1.70 1.30 -1.25 | 0.06 0.05 -0.02 | 0.00 0.02 | -1.41 -1.40", "O4 | -1.21 1.99 -0.27 | -0.02 0.05 0.02 | 0.00 0.01 | -1.36 -1.35", "Hf3 | 0.22 -0.17 2.67 | -0.02 -0.05 -0.04 | 0.00 0.00 | 2.76 2.75", "O5 | 0.04 -1.93 -2.22 | 0.00 -0.06 -0.02 | 0.00 0.00 | -1.35 -1.34", "O6 | 1.72 -1.24 1.57 | 0.03 0.01 0.00 | 0.00 0.00 | -1.41 -1.41", "Hf4 | 0.60 2.91 -0.06 | 0.00 0.00 0.00 | 0.00 0.00 | 2.76 2.75", "Hf5 | 2.85 0.26 0.37 | 0.00 0.01 -0.01 | 0.00 0.00 | 2.77 2.77", "O7 | -1.48 0.92 2.23 | 0.02 0.00 -0.01 | 0.00 0.00 | -1.36 -1.36", "Hf6 | 1.03 -0.20 -2.66 | -0.06 0.01 0.07 | 0.00 0.05 | 2.77 2.75", "O8 | -3.83 1.41 1.35 | 0.03 -0.02 -0.01 | 0.00 0.00 | -1.41 -1.42"]}, "curves_in_HSE06": {"columns": "x | Q in u½Å | the cell's energy in eV above its own minimum, of H_i–N_i(0) | of H_i–N_i(-1). Brackets mark a point that the curve leaves out, as one charge's electrons are changing their state there or before it, and a dash one that wasn't obtained.", "points": ["-0.52 | -2.04 | 2.664 | (4.616)", "-0.41 | -1.62 | 1.452 | (3.409)", "-0.29 | -1.15 | 0.636 | (2.599)", "-0.19 | -0.73 | 0.232 | (2.199)", "0.00 | 0.00 | 0.000 | (1.975)", "0.25 | 0.99 | 0.280 | 1.859", "0.50 | 1.97 | 0.929 | 0.809", "0.75 | 2.96 | 1.764 | 0.187", "1.00 | 3.94 | 2.660 | 0.000", "1.21 | 4.78 | 3.384 | 0.116", "1.49 | 5.87 | 4.268 | 0.578", "1.77 | 6.98 | (5.346) | 1.446", "2.01 | 7.94 | – | 2.677"]}, "host_crystal": {"primitive_cell_Å": ["5.1136 0.0000 -0.0068", "0.0000 5.1816 0.0000", "-0.8647 0.0000 5.2237"], "supercell_matrix": [[-1, 2, -1], [1, 2, 1], [2, -1, -1]], "nearest_image_Å": 12.4, "means_over_directions_in_r²SCAN": {"optical_permittivity": 4.55, "static_permittivity": 17.6, "mean_longitudinal_optical_phonon_meV": 83}, "masses_of_one_band_and_valley_in_HSE06": {"electron": {"density_of_states": 1.6, "harmonic_mean": 1.3}, "hole": {"density_of_states": 3.1, "harmonic_mean": 2.7}}}, "notes_on_the_results": {"notes_with_values_in_HSE06_unless_they_name_another_method": ["At the other charge's structure H_i–N_i(0) has a lower electronic state than the one whose values are given: by 0.09 eV in DD-r²SCAN (net spin 0 μB) and 0.10 eV in HISS (net spin 0 μB).", "H_i–N_i(-1) is never the lowest charge (a negative U), by at least 0.53 eV: 0 and -2 are equal at 3.34 eV from the valence band's edge."]}, "run_times": ["HSE06 relaxation and search for lower electronic states in our DFT code, 3 runs (146 atoms): 28 to 31 s each on one H200.", "HSE06 in our DFT code: both charges' relaxations, the points of both curves, and the searches for lower electronic states (146 atoms): 282 s on one H200.", "HSE06 relaxation of the perfect supercell, and band edges in the primitive cell, in our DFT code (144 atoms): 19 s on one H200.", "HSE06 electron–phonon couplings with the band edges in our DFT code (146 atoms): 108 s on one H200.", "DD-r²SCAN in our DFT code: both charges' relaxations, the points of both curves, and the searches for lower electronic states (146 atoms): 310 s on one H200.", "DD-r²SCAN relaxation of the perfect supercell, and band edges in the primitive cell, in our DFT code (144 atoms): 17 s on one H200.", "HISS in our DFT code: both charges' relaxations, the points of both curves, and the searches for lower electronic states (146 atoms): 313 s on one H200.", "HISS relaxation of the perfect supercell, and band edges in the primitive cell, in our DFT code (144 atoms): 49 s on one H200.", "r²SCAN in our DFT code: both charges' relaxations, the points of both curves, and the searches for lower electronic states (146 atoms): 1,115 s on 32 vCPUs (Intel Xeon).", "r²SCAN relaxation of the perfect supercell, and band edges in the primitive cell, in our DFT code (144 atoms): 20 s on 32 vCPUs (AMD EPYC)."]}